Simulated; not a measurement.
{"formula": "W3Al8", "space_group": "C2/m", "property": "Bader charges", "method": {"name": "r²SCAN, with Bader's analysis of the density", "program": "our DFT code", "known_error": "In our tests on over 100 crystals, our DFT code's and VASP's mean charges of an element differed by 0.01 e in the median, and by about 0.3 e at most, in perchlorates, where our DFT code's match a calculation with all the electrons."}, "notes": ["Sites are numbered by element in the order of the structure's list, and are given only where an element's atoms differ by 0.05 e or more.", "A Bader charge is not an oxidation state: in a salt it's usually smaller, and in an alloy it also counts how the atoms share the space.", "Our own script averages the atoms' charges, and gives any maximum of the density on a bond between two like atoms of a non-metal or metalloid to those atoms.", "Electrons between the atoms, as in an electride, count as an atom's unless the density has a maximum there.", "The values leave out spin–orbit coupling."], "structure": {"cell": {"a": 9.111, "b": 3.659, "c": 10.019, "beta": 101}, "sites": [["W", "2a", 0, 0, 0], ["W", "4i", 0.0947, 0, 0.6575], ["Al", "4i", 0.1859, 0, 0.2765], ["Al", "4i", 0.2722, 0, 0.91], ["Al", "4i", 0.367, 0, 0.5429], ["Al", "4i", 0.4609, 0, 0.1802]], "relaxed_in": "r²SCAN", "starting_structure": "a calculated one, made by putting other elements into a structure from the Materials Project or the Crystallography Open Database and relaxing it with the learned potential PET-OMat"}, "values": {"mean_charges_e": {"W": -3.6, "Al": 1.35}, "charges_of_unlike_sites_e": {"W1": -3.56, "W2": -3.61, "Al1": 1.42, "Al2": 1.35, "Al3": 1.22, "Al4": 1.41}, "mean_basin_volumes_Å3": {"W": 32.3, "Al": 8.4}}, "ground_state": {"method": "r²SCAN", "program": "our DFT code", "energy_above_hull_meV_per_atom": 0, "magnetic_order": "none"}, "run_times": {"this_property": ["Our DFT code, r²SCAN single point with Bader charges (11 atoms, 540 k-points): 26 s on 16 vCPUs (AMD EPYC)."]}}